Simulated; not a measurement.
{"formula": "NH4Fe(HPO3)2", "space_group": "P6_3mc", "property": "refractive index and optical absorption", "method": {"name": "r²SCAN+U+rVV10 by independent particles, moved to HSE06's gap, without excitons, local fields, phonons or spin–orbit coupling", "program": "dft", "known_error": "We have no test on magnets, and in our tests on 54 other crystals with direct gaps over 1.2 eV, it missed the refractive index measured below the gap by 3% on average."}, "notes": ["In a magnet one shift for all transitions is crude, and those within an ion's own shell, which colour many such crystals, are missing. Local fields would lower the index and the absorption most for light polarised perpendicular to its layers. In our tests on four layered semiconductors, that index less the one within the layers was 0.2 to 0.6 too high, so a large birefringence may be half the real one, and a small one many times too small or of the wrong sign.", "The onsets share the error of HSE06's gap. In our tests on 44 magnetic insulators of 3d metals, HSE06 missed the measured gap, mostly an edge of absorption, by 0.7 eV on average, and was usually too wide.", "The remaining notes are on the crystal's structure and ground state.", "In our tests on oxides, the gap in r²SCAN with a U missed measured ones by 0.5 eV on average, and was about as often too wide as too narrow.", "r²SCAN+U+rVV10 can choose the wrong magnetic order, or give one to a crystal that really has none."], "caution": "Some of these results are doubtful; see the notes after them.", "values": {"refractive_index_at_long_wavelengths": 1.68, "electronic_permittivity": 2.83, "refractive_index_at_589_nm": 1.71, "refractive_index_at_589_nm_by_polarisation": {"across c": 1.74, "along c": 1.66}, "birefringence_at_long_wavelengths": 0.064, "birefringence_at_589_nm": 0.074, "abbe_number": 28, "onset_of_direct_absorption_at_1_per_μm_eV": 3.89, "onset_above_band_gap_eV": 0.14, "onset_of_direct_absorption_at_10_per_μm_eV": 4.24, "direct_absorption_at_589_nm_per_μm": 0, "efficiency_of_an_ideal_solar_cell_0.5_μm_thick_by_direct_absorption_percent": 0.2}, "structure": {"cell": {"a": 5.338, "c": 12.665}, "sites": [["N", "2b", "1/3", "2/3", 0], ["H", "2a", 0, 0, 0.2393], ["H", "2b", "1/3", "2/3", 0.0807], ["H", "2b", "1/3", "2/3", 0.5599], ["H", "6c", 0.2295, 0.7705, 0.972], ["Fe", "2b", "1/3", "2/3", 0.2965], ["P", "2a", 0, 0, 0.3491], ["P", "2b", "1/3", "2/3", 0.6705], ["O", "6c", 0.1566, 0.8434, 0.3893], ["O", "6c", 0.4921, 0.5079, 0.703]], "relaxed_in": "r²SCAN+U+rVV10 (U = 2.5 eV on Fe)", "starting_structure": "a calculated one from the Materials Cloud three-dimensional crystals database, as copied in the data set Massive Atomic Diversity"}, "ground_state": {"method": "r²SCAN+U+rVV10", "program": "dft", "energy_above_hull_meV_per_atom": 37, "magnetic_order": "antiferromagnetic"}, "notes_on_the_results": {"notes": ["Every transition is moved up by 1.14 eV, which makes the least direct gap 3.75 eV, as in HSE06. That is also its band gap.", "The transition across r²SCAN+U+rVV10's least direct gap is weak: its Kane energy 2|p|²/m is 0.02 eV, as a mean over polarisations (0.03 across c and 0.00 along c). Several states lie at each end, and the Kane energy is summed over those at one end. No transition at that point up to 3.0 eV higher has a mean Kane energy of 1 eV.", "Some polarisation reaches 1 per μm at 3.77 eV, and at 4.05 eV all of them do, a spread of 0.28 eV. By axis, it is first reached at 3.83 eV across c and 4.05 eV along c.", "Up to 11 eV, the mean ε₂, smoothed, has 7 peaks, of which the lowest in energy and the most prominent are 1.5 at 4.5 eV, 1.4 at 6.3 eV, 2.6 at 9.7 eV and 3.1 at 10.4 eV.", "The order of its spins splits polarisations that the given structure makes alike, so the spread of the onsets is unsure, and the birefringence may owe something to that order."]}, "run_times": {"this_property": ["HSE06 single point with band energies (64 atoms, 18 k-points, bands at 6 k-points, spin-polarised): 1.8 min on 32 vCPUs (AMD EPYC).", "r²SCAN+U+rVV10 single point with independent-particle optics, 2 runs (64 atoms, 72 k-points, spin-polarised): 3.2 min (1 k-point for the optics, 109 empty bands) and 45 min (173 empty bands) on 16 vCPUs (AMD EPYC).", "Together these used 14 vCPU-hours."]}}